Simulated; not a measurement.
{"formula": "V2O3", "space_group": "R-3c", "property": "the elastic constants, and the bulk, shear and Young's moduli", "method": {"name": "small strains, starting from the crystal as relaxed in BEEF-vdW", "program": "VASP 6.6.1", "run_in": "BEEF-vdW", "as_run": ["VASP strained the relaxed crystal, in BEEF-vdW."], "in_general": "The cell is strained slightly along each independent direction, its atoms are relaxed, and the elastic constants are read from the stresses, in the ground state's own method and magnetic order. The moduli are Hill's means for a dense polycrystal at 0 K. They say how a perfect crystal gives at first, and nothing of when it yields or breaks. Our DFT code, VASP or ABINIT gives the forces and stresses, and our own scripts fit the constants to them. Outside our DFT code they also relax the atoms, and they correct VASP's stress for its cutoff.", "caveats": ["The ground state's runs didn't search the filling of the open d or f shell, so a state of lower energy, perhaps with a gap, may have been missed."]}, "notes": ["VASP strained the relaxed crystal, in BEEF-vdW."], "structure": {"cell": {"a": 4.952, "c": 14.277}, "sites": [["V", "12c", 0, 0, 0.1554], ["O", "18e", 0.3176, 0, 0.25]], "relaxed_in": "BEEF-vdW", "starting_structure": "a measured one from the Crystallography Open Database"}, "values": {"bulk_modulus_in_GPa": 195, "shear_modulus_in_GPa": 92, "Young's_modulus_in_GPa": 239}, "notes_on_the_results": {"notes": ["Elastic constants in GPa (atoms relaxed under strains of about 2%, x along a and y in the plane of a and b, averaged over magnetic domains): C₁₁ = 289, C₁₂ = 127, C₁₃ = 152, C₃₃ = 323, C₄₄ = 119, C₁₄ = −13.5.", "A polycrystal, by Hill's mean: bulk modulus 195 GPa, shear modulus 92.3 GPa, Young's modulus 239 GPa, Poisson's ratio 0.30."]}, "run_times": {"this_calculation": ["The learned potential PET-OMat, finite-difference Hessian to precondition DFT's relaxation, 9 runs (20 atoms): 11 to 12 s each on 4 vCPUs (AMD EPYC), summing to 1.7 min.", "VASP, BEEF-vdW relaxation in a fixed cell for the elastic constants, 9 runs (20 atoms, 770 k-points, spin-polarised): from 29 min (2 steps) to 6.5 h (5 steps) on 32 vCPUs, summing to 23 h.", "Together these used 736 vCPU-hours."]}}